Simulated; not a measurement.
{"formula": "Cu2CdSiTe2S2", "space_group": "Fmm2", "property": "point defect", "of": {"defect": "interstitial H"}, "method": {"name": "r²SCAN supercell at one k-point, searched from several starting structures in PBEsol, corrected for its size, and set against HSE06's band edges", "program": "VASP 6.6.1, with our DFT code for the band edges and the permittivity, and pydefect 0.10.1 for the correction", "known_error": "Hydrogen's levels were 0.07 eV from measured ones on average in eight semiconductors; formation energies were 0.5 eV off for Schottky and Frenkel pairs, nearly all in halides, and a like calculation of neutral oxygen vacancies was 0.8 eV off."}, "notes": ["Charges from +1 to −1 were calculated, in a supercell of 48 atoms whose images lie 10.7 Å apart. There, at one mean-value k-point, away from Γ, VASP relaxed twelve defect structures with PBEsol, and then, with r²SCAN, the best at each charge that the defect held. A relaxation stops, often at its first step in the second functional, once it is predicted to gain under 4 meV more in the first or 8 meV in the second, and that gain is counted. One that runs out of steps may have up to 50 meV left. The size correction (after Kumagai and Oba) uses a static permittivity of 10.9 to 12.3 by axis.", "H₂ is taken as no richer than at 1000 K and 1 bar, and all else is at 0 K. Steam and hydrogen's other gaseous compounds are counted only as solids at 0 K, so in a crystal that hydrogen reduces easily the true formation energy is higher.", "Only its likeliest places were calculated, so a lower one may have been missed. Only the nearest neighbours are listed, so longer bonds may be left out.", "The remaining notes are on the crystal's structure and ground state.", "r²SCAN puts Cu's and Ag's filled d levels too high, so such a compound's gap is typically 0.6 to 1.1 eV too narrow, and can close."], "values": {"host_band_gap_eV": 1.17, "stable_charges": [1, -1], "transition_levels": [{"charges": "+1/-1", "above_valence_band_eV": 0.56, "below_conduction_band_eV": 0.6}], "formation_energy_with_fermi_level_at_valence_band_top_eV": {"+1": 1.16, "-1": 2.29}, "formation_energy_with_fermi_level_in_mid_gap_eV": 1.71, "growth_for_these_energies": {"favours_the_defect": "most", "chemical_potentials_from_elements_at_0_K_eV": {"H": -0.71}, "in_equilibrium_with": ["H₂ gas at 1000 K and 1 bar"]}}, "structure": {"cell": {"a": 8.194, "b": 8.265, "c": 11.006}, "sites": [["Cu", "8b", 0.25, 0.25, 0], ["Cd", "4a", 0, 0, 0.2079], ["Si", "4a", 0, 0, 0.7114], ["Te", "8c", 0, 0.231, 0.859], ["S", "8d", 0.2143, 0, 0.5947]], "relaxed_in": "r²SCAN", "starting_structure": "a calculated one from the Open Quantum Materials Database"}, "ground_state": {"method": "r²SCAN", "program": "our DFT code", "energy_above_hull_meV_per_atom": 77, "magnetic_order": "none"}, "notes_on_the_results": {"notes": ["Aligned by the mean electrostatic potential, HSE06's valence-band top lies 0.47 eV below r²SCAN's, and its conduction-band bottom 0.06 eV above r²SCAN's, whose gap is 0.64 eV with the supercell's settings. These values leave out spin–orbit coupling, which narrows the ground state's gap by 0.02 eV. Unless it is said below, a deep level stays put while those edges move, so its depth changes by that edge's shift.", "The level (+1/−1) takes more than one electron at once (negative U), and there the charge 0 lies 0.51 eV higher by a hydrogen-like estimate.", "At a charge of +1, it has 1 S at 1.34 Å, and one Cd atom has moved 1.3 Å away from it. At a charge of −1, it has 1 Si at 1.54 Å."]}, "run_times": {"this_property": ["Our DFT code, r²SCAN single point (8 atoms, 4×4×4 k-mesh): 12 s on 4 vCPUs (AMD EPYC).", "Our DFT code, HSE06 single point with band energies (8 atoms, 75 k-points, bands at 1 k-point): 56 s on 16 vCPUs (AMD EPYC).", "Our DFT code, r²SCAN single point with band energies (8 atoms, 5×5×5 k-mesh, bands at 4 k-points): 17 s on 4 vCPUs (AMD EPYC).", "Our DFT code, r²SCAN DFPT Γ-point phonons, permittivity and Born charges with their ground state (8 atoms, 200 k-points, further k-points of its own for the field's response): 84 s on 16 vCPUs (AMD EPYC).", "pydefect, finite-size charge corrections, 12 runs: 2 s each on 4 vCPUs (AMD EPYC), summing to 24 s.", "Its runs, timed or not, include those on the perfect crystal, and any on an element, but not those behind its hull of competing phases."]}}